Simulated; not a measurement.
{"formula": "SrLa2GeN4", "space_group": "Cmcm", "property": "refractive index and optical absorption", "method": {"name": "r²SCAN by independent particles, moved to HSE06's gap, without excitons, local fields, phonons or spin–orbit coupling", "program": "dft", "known_error": "In our tests on 54 crystals with direct gaps over 1.2 eV, it missed the refractive index measured below the gap by 3% on average, while Abbe numbers were about a quarter too high, and absorption near the edge was often only half the measured."}, "notes": ["r²SCAN misplaces the f levels of La, so the transitions from or to them are unreliable.", "The onsets share the error of HSE06's gap. In our tests on 150 semiconductors to which it gave 1 to 4 eV, HSE06 missed the measured gap by 0.3 eV on average, and was up to about 1 eV too narrow in ionic ones.", "Coordinates of k are in the reciprocal axes of the conventional cell."], "caution": "Some of these results are doubtful; see the notes after them.", "structure": {"cell": {"a": 3.573, "b": 12.433, "c": 12.392}, "sites": [["Sr", "4c", 0, 0.0954, 0.25], ["La", "8f", 0, 0.3698, 0.041], ["Ge", "4c", 0, 0.8173, 0.25], ["N", "4a", 0, 0, 0], ["N", "4c", 0, 0.4093, 0.25], ["N", "8f", 0, 0.266, 0.6287]], "relaxed_in": "r²SCAN", "starting_structure": "a calculated one from the Alexandria database"}, "values": {"refractive_index_at_long_wavelengths": 2.54, "electronic_permittivity": 6.44, "refractive_index_at_589_nm": 2.81, "refractive_index_at_589_nm_by_polarisation": {"along a": 2.89, "along b": 2.83, "along c": 2.72}, "birefringence_at_long_wavelengths": 0.107, "birefringence_at_589_nm": 0.171, "abbe_number": null, "onset_of_direct_absorption_at_1_per_μm_eV": 2.18, "onset_above_band_gap_eV": 0.64, "onset_of_direct_absorption_at_10_per_μm_eV": 2.8, "direct_absorption_at_589_nm_per_μm": 0.23, "efficiency_of_an_ideal_solar_cell_0.5_μm_thick_by_direct_absorption_percent": 12.9}, "ground_state": {"method": "r²SCAN", "program": "dft", "energy_above_hull_meV_per_atom": 95, "magnetic_order": "none"}, "notes_on_the_results": {"notes": ["Every transition is moved up by 0.65 eV, which makes the least direct gap 1.80 eV, as in HSE06. The band gap in HSE06 is 1.54 eV, and without phonons nothing is absorbed between the two.", "The transition across r²SCAN's least direct gap, at the zone-boundary point k = (0, 1, 0), is forbidden or nearly so: its Kane energy 2|p|²/m is under 0.01 eV. The first transition at that point whose mean Kane energy is 1 eV or more lies 2.72 eV higher.", "Direct absorption that is under 1 per μm, but can still matter in a thick piece, begins at the least direct gap of 1.80 eV.", "Some polarisation reaches 1 per μm at 2.17 eV, and at 2.28 eV all of them do, a spread of 0.11 eV. By axis, it is first reached at 2.17 eV along a, 2.19 eV along b and 2.28 eV along c.", "Up to 9 eV, the mean ε₂, smoothed by 0.1 eV, has peaks of 7.8 at 5.4 eV and 6.7 at 7.1 eV.", "Light of 589 nm lies above the direct gap, so the index there is the real part of a complex one, which we haven't tested and which can change fast with the wavelength. The mean index rises by 0.1727 from 656 to 486 nm, for an Abbe number of 10.5, which doesn't count, since the crystal absorbs at or near those wavelengths.", "Sunlight (AM1.5G) offers 27.8 mA/cm² above the band gap of 1.54 eV, of which a film 500 nm thick on a mirror, with no reflection at its front, absorbs 11.5 by direct transitions. With only the radiative loss of a perfect absorber with that gap, a film's efficiency would be 12.9%.", "Spin–orbit coupling, which is left out, narrows the band gap by 0.05 eV, and may move the onsets by as much.", "The remaining notes are on the crystal's structure and ground state.", "At its size, the gap in r²SCAN is typically 20 to 40% too narrow, by our tests, and can be under half the real one."]}, "run_times": {"this_property": ["HSE06 single point (16 atoms, 96 k-points): 29 s on 16 vCPUs (AMD EPYC).", "r²SCAN single point with independent-particle optics (16 atoms, 180 k-points, 180 bands, k·p interpolation between the k-points): 2.2 min on 4 vCPUs (AMD EPYC).", "r²SCAN single point with independent-particle optics (16 atoms, 180 k-points, 1 k-point for the optics, 80 empty bands): 40 s on 4 vCPUs (AMD EPYC).", "Together these used 19 vCPU-minutes."]}}